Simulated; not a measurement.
{"formula": "PtSnSb", "space_group": "P2_1/c", "property": "optical response and colour of a metal", "method": {"name": "r²SCAN", "program": "dft", "known_error": "In our tests on 21 metals, its reflectance near 633 nm missed the measured one by 4 percentage points in the median, but by 19 to 28 in copper, TiN and AuAl₂, and in an earlier test by 38 in VN."}, "notes": ["The spectrum is that of independent particles, without local fields or spin–orbit coupling. The free electrons' damping isn't calculated, but taken as 0.1 eV. The transitions between bands are smeared by 0.1 eV, and their lifetimes, which would smooth peaks and dips, are left out.", "A reflectance is a flat surface's at normal incidence, and the colour is that of its mirror reflection in daylight. They and ε are means over polarisations. The film is free-standing and has that mean ε, and the sunlight is AM1.5G. The sphere is far smaller than the wavelength, and a value for a range is a mean over photon energy.", "The lowest plasmon is taken as the first energy at which ε₁ rises through zero with an ε₂ under 2, or under 5 if that zero is sharp. The strongest peak of energy loss can lie far higher. Over 8 eV ε₁ often grazes zero, so the plasmon can be many eV wide, and another zero could have counted. Its energy hasn't been tested against measurement."], "structure": {"cell": {"a": 6.68, "b": 6.737, "c": 6.692, "beta": 110.29}, "sites": [["Pt", "4e", 0.2441, 0.0015, 0.2467], ["Sn", "4e", 0.3529, 0.6429, 0.1451], ["Sb", "4e", 0.1539, 0.1344, 0.8473]], "relaxed_in": "r²SCAN", "starting_structure": "a calculated one from the Alexandria database"}, "values": {"unscreened_plasma_energy_of_free_electrons_eV": 4.63, "least_unscreened_plasma_energy_over_polarisations_eV": 3.18, "polarisation_of_plasmon_and_onset": "in the direction in which the crystal conducts best", "lowest_plasmon_eV": 15.29, "interband_onset_eV": null, "reflectance_percent": {"450 nm": 57, "550 nm": 52, "633 nm": 49, "650 nm": 49}, "permittivity_at_633_nm": {"ε1": 12, "ε2": 20}, "interband_ε2": {"0.5 eV": 33, "0.75 eV": 14, "1 eV": 9.2, "1.25 eV": 11, "1.5 eV": 17, "2 eV": 20, "3 eV": 22, "5 eV": 7.3}, "colour_CIELAB": {"L*": 77, "a*": -1, "b*": -5, "C*": 5}, "sunlight_absorbed_by_an_opaque_piece_percent": 45, "daylight_through_a_10_nm_film_percent": 19, "width_of_hyperbolic_range_eV": 0.17, "absorption_of_a_small_sphere_in_water_um2_per_um3": {"400 to 700 nm": 9.6, "700 to 1350 nm": 6.3}, "mean_interband_ε2_from_800_to_2500_nm": 14}, "ground_state": {"method": "r²SCAN", "program": "dft", "energy_above_hull_meV_per_atom": 0, "magnetic_order": "none"}, "notes_on_the_results": {"notes": ["The free electrons' plasma energy is 4.63 eV (5.3 at 5° from c, 5.1 nearly perpendicular to the bc plane and 3.2 along b). The plasmon is given for light polarised in the direction in which the crystal conducts best. That polarisation's ε₁ first rises through zero at 1.24 eV, but with an ε₂ of 10 that is too damped to count as a plasmon. The lowest zero that is sharp, or has little loss, is the plasmon at 15.29 eV.", "Up to 8 eV, the mean ε₂ of the transitions between bands has a local peak of 28 at 2.6 eV. For light polarised in the direction in which the crystal conducts best, the ε₂ of the transitions between bands is already over 1 at 0.3 eV, the lowest energy that is looked at, so no onset is given. A clear window, in which it stays under 1 just above the plasmon, is looked for only where the plasmon lies under 5 eV.", "At 633 nm, depending on the polarisation, the reflectance runs from 47 to 50%, a contrast of 4 points by the unrounded values.", "Between 0.5 and 5 eV, a small sphere of it in water absorbs with its most prominent peak at 1.19 eV, where its cross-section for each volume is 9.0 μm² per μm³ and ε is −3.1 + 8.2i for the polarisation that absorbs most. By 5 eV that cross-section has risen further, to 74. The sphere's plasmon needs ε₁ near −3.5 and a small ε₂.", "From 0.92 eV to 1.09 eV the crystal is hyperbolic: ε₁ is negative for one polarisation and positive for another, and in both larger in size than ε₂. The loss matters least at 1.02 eV, where ε is −14 + 8.8i at 21° from c and 15 + 10i along b. Its lower end is set by the positive ε₁, and just beyond it ε is 10 + 11i along b. Its upper end is set by the negative ε₁, and just beyond it ε is −8.1 + 8.6i at 15° from c."]}, "run_times": {"this_property": ["r²SCAN single point with independent-particle optics (12 atoms, 240 k-points, 120-point k-mesh for the optics, 195 bands, k·p interpolation between the k-points): 72 s on 16 vCPUs (AMD EPYC)."]}}